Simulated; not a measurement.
{"material": "amorphous Ga₀.₈Hf₀.₂O₁.₆ on GaN", "family": "amorphous insulators on GaN and silicon carbide", "design": {"channel": "GaN", "host": "Ga", "guest": "Hf", "share": 0.2, "nitrogen": 0}, "what": "one periodic stack of amorphous Ga₀.₈Hf₀.₂O₁.₆ and GaN(0001), with two interfaces", "formula": "Ga156Hf9H18N120O81", "method": "Quenched from the melt with the learned potential PET-MAD, and partly relaxed in r²SCAN with the channel's inner planes held. The barriers use this stack's line-up, HSE06 edges for the channel, and dielectric-dependent PBE0 edges for the vibrating glass. The channel is two mirrored halves, whose backs are capped with hydrogen and face each other across a gap.", "check_against_measurements": {"summary": "Barriers for holes were compared with 18 photoemission values from three groups, mostly of simple oxides on GaN. A change of insulator within one group's values was 0.63 eV off, against 1.03 eV for predicting no change, but among the metal oxides alone it was hardly better than predicting no change. Barriers for electrons failed the same check (1.6 eV off, no better than no change), and oxynitrides, the interface's own dipole and the other properties are unchecked.", "properties": {"barrier for holes": {"bar": "missed, with an error in a change of 0.63 eV, where 0.5 was allowed and predicting no change gives 1.03", "least_change_taken_as_resolved": "0.65 eV"}}, "failed": {"barrier for electrons": "an error in a change of 1.63 eV, against a bar of 0.50 and 1.60 for predicting no change"}}, "known_limit": "Against 12 measured cases on GaN and SiC, ten of this method's conduction edges were within about 0.8 eV, as often high as low. MgO's was about 3 eV too low, and that of an oxide of Al and Ti 1.5 eV too high. So a change in the barrier for electrons between insulators was no better than predicting none.", "caveats": ["By our own rule, a cell is partly crystallised if its cations' strongest Bragg peak is over half a perfect crystal's. Glassy ones have 0.15 to 0.4 of it, and some lie between.", "The hybrid's gaps of these glasses can miss those of real films by about 2 eV either way. Silica's is 9.9 eV against a measured 8.9 (Afanas'ev and Stesmans, 2000), and MgO's barriers on GaN are 2.3 eV for holes and 0.1 for electrons, against a measured 1.2 and 2.8 (Supardan and colleagues, 2019)."], "against_photoemission": "This very pair wasn't compared. In the check's Ga₂O₃ on GaN, the insulator's conduction edge over the channel's valence edge is 0.38 eV below one group's measured value, and the barrier for holes is within 0.1 eV of one group's measured value. This design may miss by another amount.", "quench_ps": 14.1, "partly_crystallised": false, "strongest_bragg_peak_of_the_cations": 0.233, "barriers_ev": {"electrons": 1.171, "holes": 0.751}, "r2scan_gap_at_one_k_point_ev": 1.885, "largest_force_left_ev_angstrom": 0.146, "structure_from_learned_potential": {"lattice_angstrom": [[9.567, 5.524, 0.0], [-9.567, 5.524, 0.0], [0.0, 0.0, 46.233]], "sites_fractional": [["Ga", 0.0017, 0.4973, 0.6078], ["Ga", 0.1624, 0.8255, 0.6067], ["Ga", 0.0032, 0.0009, 0.6064], ["Ga", 0.1693, 0.3331, 0.6048], ["Ga", 0.3413, 0.6704, 0.6088], ["Ga", 0.3302, 0.1605, 0.6064], ["Ga", 0.4969, 0.4982, 0.6047], ["Ga", 0.6713, 0.833, 0.6087], ["Ga", 0.4924, 0.998, 0.6051], ["Ga", 0.6654, 0.3329, 0.6051], ["Ga", 0.8332, 0.6648, 0.6058], ["Ga", 0.8304, 0.1678, 0.6078], ["N", 0.1705, 0.6629, 0.5937], ["N", 0.3257, 0.993, 0.5917], ["N", 0.1665, 0.165, 0.592], ["N", 0.3337, 0.5034, 0.5923], ["N", 0.5057, 0.836, 0.5941], ["N", 0.4962, 0.3295, 0.5924], ["N", 0.6667, 0.6667, 0.5927], ["N", 0.8341, 0.0014, 0.5942], ["N", 0.6629, 0.1643, 0.5927], ["N", 0.8355, 0.4992, 0.593], ["N", 0.9988, 0.8311, 0.593], ["N", 0.9991, 0.3304, 0.5932], ["Ga", 0.1676, 0.666, 0.5513], ["Ga", 0.332, 0.999, 0.5502], ["Ga", 0.1667, 0.1662, 0.5503], ["Ga", 0.3333, 0.5011, 0.5504], ["Ga", 0.5008, 0.8331, 0.5512], ["Ga", 0.4991, 0.3324, 0.5504], ["Ga", 0.6669, 0.6674, 0.5506], ["Ga", 0.8332, 0.0003, 0.5514], ["Ga", 0.6665, 0.1662, 0.5506], ["Ga", 0.8342, 0.5001, 0.5507], ["Ga", 0.0003, 0.8333, 0.5507], ["Ga", 0.9995, 0.333, 0.5509], ["N", 0.0, 0.5, 0.5369], ["N", 0.1667, 0.8333, 0.5369], ["N", 0.0, 0.0, 0.5369], ["N", 0.1667, 0.3333, 0.5369], ["N", 0.3333, 0.6667, 0.5369], ["N", 0.3333, 0.1667, 0.5369], ["N", 0.5, 0.5, 0.5369], ["N", 0.6667, 0.8333, 0.5369], ["N", 0.5, 0.0, 0.5369], ["N", 0.6667, 0.3333, 0.5369], ["N", 0.8333, 0.6667, 0.5369], ["N", 0.8333, 0.1667, 0.5369], ["Ga", 0.0, 0.5, 0.4945], ["Ga", 0.1667, 0.8333, 0.4945], ["Ga", 0.0, 0.0, 0.4945], ["Ga", 0.1667, 0.3333, 0.4945], ["Ga", 0.3333, 0.6667, 0.4945], ["Ga", 0.3333, 0.1667, 0.4945], ["Ga", 0.5, 0.5, 0.4945], ["Ga", 0.6667, 0.8333, 0.4945], ["Ga", 0.5, 0.0, 0.4945], ["Ga", 0.6667, 0.3333, 0.4945], ["Ga", 0.8333, 0.6667, 0.4945], ["Ga", 0.8333, 0.1667, 0.4945], ["N", 0.1667, 0.6667, 0.4807], ["N", 0.3333, 1.0, 0.4807], ["N", 0.1667, 0.1667, 0.4807], ["N", 0.3333, 0.5, 0.4807], ["N", 0.5, 0.8333, 0.4807], ["N", 0.5, 0.3333, 0.4807], ["N", 0.6667, 0.6667, 0.4807], ["N", 0.8333, 1.0, 0.4807], ["N", 0.6667, 0.1667, 0.4807], ["N", 0.8333, 0.5, 0.4807], ["N", 0.0, 0.8333, 0.4807], ["N", 1.0, 0.3333, 0.4807], ["Ga", 0.1667, 0.6667, 0.4383], ["Ga", 0.3333, 1.0, 0.4383], ["Ga", 0.1667, 0.1667, 0.4383], ["Ga", 0.3333, 0.5, 0.4383], ["Ga", 0.5, 0.8333, 0.4383], ["Ga", 0.5, 0.3333, 0.4383], ["Ga", 0.6667, 0.6667, 0.4383], ["Ga", 0.8333, 1.0, 0.4383], ["Ga", 0.6667, 0.1667, 0.4383], ["Ga", 0.8333, 0.5, 0.4383], ["Ga", 0.0, 0.8333, 0.4383], ["Ga", 1.0, 0.3333, 0.4383], ["N", 0.0, 0.5, 0.4245], ["N", 0.1667, 0.8333, 0.4245], ["N", 0.0, 0.0, 0.4245], ["N", 0.1667, 0.3333, 0.4245], ["N", 0.3333, 0.6667, 0.4245], ["N", 0.3333, 0.1667, 0.4245], ["N", 0.5, 0.5, 0.4245], ["N", 0.6667, 0.8333, 0.4245], ["N", 0.5, 0.0, 0.4245], ["N", 0.6667, 0.3333, 0.4245], ["N", 0.8333, 0.6667, 0.4245], ["N", 0.8333, 0.1667, 0.4245], ["Ga", 0.0, 0.5, 0.3822], ["Ga", 0.1667, 0.8333, 0.3822], ["Ga", 0.0, 0.0, 0.3822], ["Ga", 0.1667, 0.3333, 0.3822], ["Ga", 0.3333, 0.6667, 0.3822], ["Ga", 0.3333, 0.1667, 0.3822], ["Ga", 0.5, 0.5, 0.3822], ["Ga", 0.6667, 0.8333, 0.3822], ["Ga", 0.5, 0.0, 0.3822], ["Ga", 0.6667, 0.3333, 0.3822], ["Ga", 0.8333, 0.6667, 0.3822], ["Ga", 0.8333, 0.1667, 0.3822], ["N", 0.1667, 0.6667, 0.3683], ["N", 0.3333, 1.0, 0.3683], ["N", 0.1667, 0.1667, 0.3683], ["N", 0.3333, 0.5, 0.3683], ["N", 0.5, 0.8333, 0.3683], ["N", 0.5, 0.3333, 0.3683], ["N", 0.6667, 0.6667, 0.3683], ["N", 0.8333, 1.0, 0.3683], ["N", 0.6667, 0.1667, 0.3683], ["N", 0.8333, 0.5, 0.3683], ["N", 0.0, 0.8333, 0.3683], ["N", 1.0, 0.3333, 0.3683], ["H", 0.3333, 1.0, 0.3463], ["H", 0.1667, 0.1667, 0.3463], ["H", 0.3333, 0.5, 0.3463], ["H", 0.5, 0.8333, 0.3463], ["H", 0.6667, 0.6667, 0.3463], ["H", 0.6667, 0.1667, 0.3463], ["H", 0.8333, 0.5, 0.3463], ["H", 0.0, 0.8333, 0.3463], ["H", 1.0, 0.3333, 0.3463], ["Ga", 0.0058, 0.5031, 0.0035], ["Ga", 0.1689, 0.8352, 0.0005], ["Ga", 0.0017, 0.9993, 0.0005], ["Ga", 0.1624, 0.3322, 0.0016], ["Ga", 0.3333, 0.6687, 0.9975], ["Ga", 0.3292, 0.1688, 0.9993], ["Ga", 0.4998, 0.5007, 0.0019], ["Ga", 0.6692, 0.8321, 0.9986], ["Ga", 0.4956, 0.9959, 0.0003], ["Ga", 0.6624, 0.3314, 0.0022], ["Ga", 0.8392, 0.6671, 0.9991], ["Ga", 0.8354, 0.1714, 0.0009], ["N", 0.1734, 0.6716, 0.0151], ["N", 0.3339, 0.0047, 0.0135], ["N", 0.1646, 0.1662, 0.0146], ["N", 0.3313, 0.5018, 0.013], ["N", 0.5024, 0.8317, 0.0129], ["N", 0.4964, 0.3331, 0.0147], ["N", 0.6712, 0.6671, 0.0134], ["N", 0.8328, 0.0009, 0.0125], ["N", 0.664, 0.1637, 0.014], ["N", 0.8327, 0.4988, 0.0135], ["N", 0.0014, 0.8331, 0.0143], ["N", 0.9981, 0.3335, 0.0159], ["Ga", 0.169, 0.6682, 0.0566], ["Ga", 0.3335, 0.001, 0.0559], ["Ga", 0.1667, 0.1663, 0.0564], ["Ga", 0.3328, 0.501, 0.0558], ["Ga", 0.5003, 0.8326, 0.0555], ["Ga", 0.4988, 0.3328, 0.0566], ["Ga", 0.668, 0.6673, 0.0559], ["Ga", 0.8331, 0.9998, 0.0556], ["Ga", 0.6662, 0.1657, 0.0563], ["Ga", 0.8332, 0.5004, 0.0563], ["Ga", 0.0004, 0.8332, 0.0562], ["Ga", 0.9996, 0.3329, 0.0573], ["N", 0.0, 0.5, 0.07], ["N", 0.1667, 0.8333, 0.07], ["N", 0.0, 0.0, 0.07], ["N", 0.1667, 0.3333, 0.07], ["N", 0.3333, 0.6667, 0.07], ["N", 0.3333, 0.1667, 0.07], ["N", 0.5, 0.5, 0.07], ["N", 0.6667, 0.8333, 0.07], ["N", 0.5, 0.0, 0.07], ["N", 0.6667, 0.3333, 0.07], ["N", 0.8333, 0.6667, 0.07], ["N", 0.8333, 0.1667, 0.07], ["Ga", 0.0, 0.5, 0.1124], ["Ga", 0.1667, 0.8333, 0.1124], ["Ga", 0.0, 0.0, 0.1124], ["Ga", 0.1667, 0.3333, 0.1124], ["Ga", 0.3333, 0.6667, 0.1124], ["Ga", 0.3333, 0.1667, 0.1124], ["Ga", 0.5, 0.5, 0.1124], ["Ga", 0.6667, 0.8333, 0.1124], ["Ga", 0.5, 0.0, 0.1124], ["Ga", 0.6667, 0.3333, 0.1124], ["Ga", 0.8333, 0.6667, 0.1124], ["Ga", 0.8333, 0.1667, 0.1124], ["N", 0.1667, 0.6667, 0.1262], ["N", 0.3333, 1.0, 0.1262], ["N", 0.1667, 0.1667, 0.1262], ["N", 0.3333, 0.5, 0.1262], ["N", 0.5, 0.8333, 0.1262], ["N", 0.5, 0.3333, 0.1262], ["N", 0.6667, 0.6667, 0.1262], ["N", 0.8333, 1.0, 0.1262], ["N", 0.6667, 0.1667, 0.1262], ["N", 0.8333, 0.5, 0.1262], ["N", 0.0, 0.8333, 0.1262], ["N", 1.0, 0.3333, 0.1262], ["Ga", 0.1667, 0.6667, 0.1685], ["Ga", 0.3333, 1.0, 0.1685], ["Ga", 0.1667, 0.1667, 0.1685], ["Ga", 0.3333, 0.5, 0.1685], ["Ga", 0.5, 0.8333, 0.1685], ["Ga", 0.5, 0.3333, 0.1685], ["Ga", 0.6667, 0.6667, 0.1685], ["Ga", 0.8333, 1.0, 0.1685], ["Ga", 0.6667, 0.1667, 0.1685], ["Ga", 0.8333, 0.5, 0.1685], ["Ga", 0.0, 0.8333, 0.1685], ["Ga", 1.0, 0.3333, 0.1685], ["N", 0.0, 0.5, 0.1824], ["N", 0.1667, 0.8333, 0.1824], ["N", 0.0, 0.0, 0.1824], ["N", 0.1667, 0.3333, 0.1824], ["N", 0.3333, 0.6667, 0.1824], ["N", 0.3333, 0.1667, 0.1824], ["N", 0.5, 0.5, 0.1824], ["N", 0.6667, 0.8333, 0.1824], ["N", 0.5, 0.0, 0.1824], ["N", 0.6667, 0.3333, 0.1824], ["N", 0.8333, 0.6667, 0.1824], ["N", 0.8333, 0.1667, 0.1824], ["Ga", 0.0, 0.5, 0.2247], ["Ga", 0.1667, 0.8333, 0.2247], ["Ga", 0.0, 0.0, 0.2247], ["Ga", 0.1667, 0.3333, 0.2247], ["Ga", 0.3333, 0.6667, 0.2247], ["Ga", 0.3333, 0.1667, 0.2247], ["Ga", 0.5, 0.5, 0.2247], ["Ga", 0.6667, 0.8333, 0.2247], ["Ga", 0.5, 0.0, 0.2247], ["Ga", 0.6667, 0.3333, 0.2247], ["Ga", 0.8333, 0.6667, 0.2247], ["Ga", 0.8333, 0.1667, 0.2247], ["N", 0.1667, 0.6667, 0.2385], ["N", 0.3333, 1.0, 0.2385], ["N", 0.1667, 0.1667, 0.2385], ["N", 0.3333, 0.5, 0.2385], ["N", 0.5, 0.8333, 0.2385], ["N", 0.5, 0.3333, 0.2385], ["N", 0.6667, 0.6667, 0.2385], ["N", 0.8333, 1.0, 0.2385], ["N", 0.6667, 0.1667, 0.2385], ["N", 0.8333, 0.5, 0.2385], ["N", 0.0, 0.8333, 0.2385], ["N", 1.0, 0.3333, 0.2385], ["H", 0.3333, 1.0, 0.2606], ["H", 0.1667, 0.1667, 0.2606], ["H", 0.3333, 0.5, 0.2606], ["H", 0.5, 0.8333, 0.2606], ["H", 0.6667, 0.6667, 0.2606], ["H", 0.6667, 0.1667, 0.2606], ["H", 0.8333, 0.5, 0.2606], ["H", 0.0, 0.8333, 0.2606], ["H", 1.0, 0.3333, 0.2606], ["Ga", 0.9825, 0.3268, 0.67], ["O", 0.6808, 0.8019, 0.958], ["Ga", 0.8695, 0.4243, 0.8318], ["O", 0.7028, 0.8595, 0.8557], ["Ga", 0.7257, 0.2806, 0.7805], ["O", 0.2719, 0.844, 0.8041], ["O", 0.5635, 0.1943, 0.6972], ["Ga", 0.3682, 0.3114, 0.77], ["O", 0.497, 0.9944, 0.9596], ["O", 0.1769, 0.3547, 0.8512], ["O", 0.4691, 0.0151, 0.6445], ["O", 0.0649, 0.0739, 0.7428], ["Hf", 0.3172, 0.8288, 0.9307], ["Ga", 0.5212, 0.016, 0.8865], ["Hf", 0.3403, 0.4919, 0.6733], ["Ga", 0.0218, 0.2943, 0.8729], ["Ga", 0.2335, 0.4773, 0.758], ["O", 0.6215, 0.763, 0.752], ["Ga", 0.0565, 0.1032, 0.7844], ["O", 0.7022, 0.4019, 0.8533], ["O", 0.9811, 0.5932, 0.7035], ["O", 0.047, 0.5221, 0.9649], ["Hf", 0.9109, 0.9375, 0.8764], ["O", 0.0083, 0.994, 0.6467], ["O", 0.3718, 0.6938, 0.9569], ["O", 0.6575, 0.1656, 0.9092], ["O", 0.8205, 0.2532, 0.8124], ["Hf", 0.7429, 0.3604, 0.8929], ["O", 0.9618, 0.0501, 0.9113], ["O", 0.3973, 0.4706, 0.7469], ["O", 0.8802, 0.6871, 0.9588], ["O", 0.2772, 0.5595, 0.7944], ["Ga", 0.8341, 0.5793, 0.7769], ["O", 0.3158, 0.201, 0.9595], ["Ga", 0.2216, 0.6643, 0.8176], ["O", 0.6605, 0.5367, 0.6971], ["O", 0.1951, 0.3326, 0.6439], ["O", 0.2335, 0.0436, 0.6958], ["Ga", 0.6496, 0.1571, 0.9486], ["O", 0.8677, 0.3019, 0.7029], ["Ga", 0.1271, 0.6436, 0.6743], ["O", 0.0043, 0.993, 0.9605], ["O", 0.354, 0.6621, 0.8436], ["Ga", 0.4507, 0.9808, 0.7894], ["O", 0.7421, 0.6058, 0.7461], ["O", 0.2831, 0.2437, 0.9035], ["O", 0.3407, 0.319, 0.6899], ["O", 0.6204, 0.2996, 0.9626], ["O", 0.1494, 0.8524, 0.7474], ["O", 0.4765, 0.5879, 0.9059], ["Ga", 0.6307, 0.1602, 0.662], ["Ga", 0.8634, 0.8378, 0.6635], ["O", 0.6549, 0.3372, 0.6453], ["Ga", 0.1752, 0.1677, 0.6658], ["O", 0.9161, 0.1144, 0.8576], ["O", 0.4929, 0.6562, 0.6974], ["O", 0.8652, 0.0328, 0.7915], ["Ga", 0.9928, 0.4601, 0.7294], ["Ga", 0.4442, 0.395, 0.8843], ["O", 0.4528, 0.3846, 0.8054], ["O", 0.6975, 0.8356, 0.6499], ["O", 0.1831, 0.6045, 0.7422], ["O", 0.1138, 0.3069, 0.9633], ["Ga", 0.0914, 0.9438, 0.723], ["Ga", 0.5083, 0.6538, 0.9425], ["Hf", 0.5133, 0.7146, 0.8704], ["O", 0.8062, 0.0432, 0.7271], ["O", 0.6147, 0.9967, 0.6863], ["Ga", 0.5732, 0.6081, 0.7311], ["O", 0.0647, 0.3181, 0.912], ["Ga", 0.7007, 0.1374, 0.7156], ["O", 0.0128, 0.492, 0.6474], ["Ga", 0.5486, 0.3096, 0.8257], ["Ga", 0.1205, 0.8626, 0.7892], ["O", 0.814, 0.1998, 0.6469], ["Ga", 0.489, 0.3372, 0.9451], ["Ga", 0.6511, 0.493, 0.6595], ["O", 0.036, 0.5718, 0.8221], ["O", 0.8277, 0.2071, 0.9609], ["Hf", 0.6919, 0.9496, 0.7634], ["O", 0.9255, 0.8222, 0.7006], ["O", 0.8667, 0.4441, 0.7578], ["O", 0.3571, 0.002, 0.9007], ["O", 0.4191, 0.2403, 0.8582], ["O", 0.593, 0.9433, 0.8016], ["O", 0.5323, 0.1686, 0.7997], ["O", 0.1616, 0.0365, 0.799], ["Ga", 0.0057, 0.6378, 0.9408], ["O", 0.0614, 0.3401, 0.7427], ["O", 0.277, 0.8083, 0.6935], ["Ga", 0.2778, 0.7945, 0.7343], ["O", 0.2942, 0.1194, 0.6451], ["O", 0.1425, 0.6986, 0.9132], ["O", 0.7284, 0.4304, 0.8016], ["O", 0.3869, 0.6821, 0.6486], ["O", 0.1573, 0.7994, 0.6467], ["O", 0.4985, 0.4977, 0.6446], ["Ga", 0.4122, 0.2159, 0.7083], ["Ga", 0.991, 0.1717, 0.7236], ["O", 0.4431, 0.9026, 0.7532], ["O", 0.1848, 0.8226, 0.9616], ["Hf", 0.7507, 0.059, 0.8303], ["O", 0.8806, 0.4542, 0.9239], ["O", 0.8208, 0.7777, 0.9043], ["O", 0.6783, 0.139, 0.755], ["O", 0.0374, 0.1934, 0.6853], ["O", 0.4739, 0.838, 0.8999], ["O", 0.9386, 0.7436, 0.7934], ["O", 0.2015, 0.2964, 0.7859], ["Ga", 0.985, 0.3637, 0.942], ["O", 0.5015, 0.4986, 0.9615], ["Ga", 0.8399, 0.6286, 0.7122], ["Ga", 0.8567, 0.8349, 0.9413], ["Ga", 0.2953, 0.9577, 0.6661], ["O", 0.6079, 0.0718, 0.8533], ["O", 0.1009, 0.9754, 0.8688], ["Hf", 0.3221, 0.4514, 0.824], ["Hf", 0.1265, 0.1809, 0.9337], ["Ga", 0.2779, 0.0931, 0.8789], ["O", 0.9022, 0.3641, 0.8688], ["Ga", 0.5461, 0.8154, 0.6739], ["O", 0.8166, 0.661, 0.6464], ["O", 0.164, 0.4925, 0.6865], ["O", 0.4818, 0.5222, 0.8547], ["O", 0.4109, 0.2107, 0.7469], ["O", 0.5731, 0.384, 0.9091]]}, "structure_after_r2scan": {"lattice_angstrom": [[9.567, 5.524, 0.0], [-9.567, 5.524, 0.0], [0.0, 0.0, 46.233]], "sites_fractional": [["Ga", 0.0008, 0.4979, 0.6077], ["Ga", 0.1615, 0.826, 0.6068], ["Ga", 0.002, 0.0012, 0.6065], ["Ga", 0.1684, 0.3336, 0.6047], ["Ga", 0.3398, 0.6704, 0.6087], ["Ga", 0.3288, 0.1607, 0.6064], ["Ga", 0.4958, 0.4986, 0.605], ["Ga", 0.6698, 0.8332, 0.6088], ["Ga", 0.4915, 0.9989, 0.6052], ["Ga", 0.6645, 0.3338, 0.6054], ["Ga", 0.8322, 0.6654, 0.606], ["Ga", 0.8291, 0.1681, 0.6078], ["N", 0.1695, 0.6635, 0.5936], ["N", 0.3248, 0.9935, 0.5917], ["N", 0.1654, 0.1654, 0.592], ["N", 0.3331, 0.5038, 0.5922], ["N", 0.5047, 0.8366, 0.5941], ["N", 0.4953, 0.3301, 0.5925], ["N", 0.6656, 0.6671, 0.5928], ["N", 0.8329, 0.0016, 0.5942], ["N", 0.662, 0.1653, 0.5928], ["N", 0.8346, 0.5, 0.5931], ["N", 0.998, 0.8316, 0.593], ["N", 0.9981, 0.3308, 0.5931], ["Ga", 0.1676, 0.6661, 0.5513], ["Ga", 0.3319, 0.9991, 0.5502], ["Ga", 0.1666, 0.1662, 0.5504], ["Ga", 0.3333, 0.5012, 0.5505], ["Ga", 0.5008, 0.8334, 0.5514], ["Ga", 0.4989, 0.3325, 0.5505], ["Ga", 0.6668, 0.6674, 0.5507], ["Ga", 0.8331, 0.0003, 0.5515], ["Ga", 0.6663, 0.1664, 0.5507], ["Ga", 0.8341, 0.5003, 0.5508], ["Ga", 0.0002, 0.8333, 0.5508], ["Ga", 0.9995, 0.333, 0.551], ["N", 0.0, 0.5, 0.5369], ["N", 0.1667, 0.8333, 0.5369], ["N", 0.0, 0.0, 0.5369], ["N", 0.1667, 0.3333, 0.5369], ["N", 0.3333, 0.6667, 0.5369], ["N", 0.3333, 0.1667, 0.5369], ["N", 0.5, 0.5, 0.5369], ["N", 0.6667, 0.8333, 0.5369], ["N", 0.5, 0.0, 0.5369], ["N", 0.6667, 0.3333, 0.5369], ["N", 0.8333, 0.6667, 0.5369], ["N", 0.8333, 0.1667, 0.5369], ["Ga", 0.0, 0.5, 0.4945], ["Ga", 0.1667, 0.8333, 0.4945], ["Ga", 0.0, 0.0, 0.4945], ["Ga", 0.1667, 0.3333, 0.4945], ["Ga", 0.3333, 0.6667, 0.4945], ["Ga", 0.3333, 0.1667, 0.4945], ["Ga", 0.5, 0.5, 0.4945], ["Ga", 0.6667, 0.8333, 0.4945], ["Ga", 0.5, 0.0, 0.4945], ["Ga", 0.6667, 0.3333, 0.4945], ["Ga", 0.8333, 0.6667, 0.4945], ["Ga", 0.8333, 0.1667, 0.4945], ["N", 0.1667, 0.6667, 0.4807], ["N", 0.3333, 1.0, 0.4807], ["N", 0.1667, 0.1667, 0.4807], ["N", 0.3333, 0.5, 0.4807], ["N", 0.5, 0.8333, 0.4807], ["N", 0.5, 0.3333, 0.4807], ["N", 0.6667, 0.6667, 0.4807], ["N", 0.8333, 1.0, 0.4807], ["N", 0.6667, 0.1667, 0.4807], ["N", 0.8333, 0.5, 0.4807], ["N", 0.0, 0.8333, 0.4807], ["N", 1.0, 0.3333, 0.4807], ["Ga", 0.1667, 0.6667, 0.4383], ["Ga", 0.3333, 1.0, 0.4383], ["Ga", 0.1667, 0.1667, 0.4383], ["Ga", 0.3333, 0.5, 0.4383], ["Ga", 0.5, 0.8333, 0.4383], ["Ga", 0.5, 0.3333, 0.4383], ["Ga", 0.6667, 0.6667, 0.4383], ["Ga", 0.8333, 1.0, 0.4383], ["Ga", 0.6667, 0.1667, 0.4383], ["Ga", 0.8333, 0.5, 0.4383], ["Ga", 0.0, 0.8333, 0.4383], ["Ga", 1.0, 0.3333, 0.4383], ["N", 0.0, 0.5, 0.4245], ["N", 0.1667, 0.8333, 0.4245], ["N", 0.0, 0.0, 0.4245], ["N", 0.1667, 0.3333, 0.4245], ["N", 0.3333, 0.6667, 0.4245], ["N", 0.3333, 0.1667, 0.4245], ["N", 0.5, 0.5, 0.4245], ["N", 0.6667, 0.8333, 0.4245], ["N", 0.5, 0.0, 0.4245], ["N", 0.6667, 0.3333, 0.4245], ["N", 0.8333, 0.6667, 0.4245], ["N", 0.8333, 0.1667, 0.4245], ["Ga", 0.0, 0.5, 0.3822], ["Ga", 0.1667, 0.8333, 0.3822], ["Ga", 0.0, 0.0, 0.3822], ["Ga", 0.1667, 0.3333, 0.3822], ["Ga", 0.3333, 0.6667, 0.3822], ["Ga", 0.3333, 0.1667, 0.3822], ["Ga", 0.5, 0.5, 0.3822], ["Ga", 0.6667, 0.8333, 0.3822], ["Ga", 0.5, 0.0, 0.3822], ["Ga", 0.6667, 0.3333, 0.3822], ["Ga", 0.8333, 0.6667, 0.3822], ["Ga", 0.8333, 0.1667, 0.3822], ["N", 0.1667, 0.6667, 0.3683], ["N", 0.3333, 1.0, 0.3683], ["N", 0.1667, 0.1667, 0.3683], ["N", 0.3333, 0.5, 0.3683], ["N", 0.5, 0.8333, 0.3683], ["N", 0.5, 0.3333, 0.3683], ["N", 0.6667, 0.6667, 0.3683], ["N", 0.8333, 1.0, 0.3683], ["N", 0.6667, 0.1667, 0.3683], ["N", 0.8333, 0.5, 0.3683], ["N", 0.0, 0.8333, 0.3683], ["N", 1.0, 0.3333, 0.3683], ["H", 0.3333, 1.0, 0.3463], ["H", 0.1667, 0.1667, 0.3463], ["H", 0.3333, 0.5, 0.3463], ["H", 0.5, 0.8333, 0.3463], ["H", 0.6667, 0.6667, 0.3463], ["H", 0.6667, 0.1667, 0.3463], ["H", 0.8333, 0.5, 0.3463], ["H", 0.0, 0.8333, 0.3463], ["H", 1.0, 0.3333, 0.3463], ["Ga", 0.0064, 0.5032, 0.0029], ["Ga", 0.1707, 0.8369, 0.0004], ["Ga", 0.003, 0.9997, 0.0009], ["Ga", 0.1637, 0.3322, 0.001], ["Ga", 0.3347, 0.6688, 0.9976], ["Ga", 0.3305, 0.1696, 0.9989], ["Ga", 0.5021, 0.5016, 0.0018], ["Ga", 0.6708, 0.8331, 0.9985], ["Ga", 0.4958, 0.9955, 0.0001], ["Ga", 0.6633, 0.3312, 0.0021], ["Ga", 0.8407, 0.668, 0.9986], ["Ga", 0.8361, 0.1713, 0.0009], ["N", 0.1738, 0.6713, 0.0147], ["N", 0.3359, 0.0066, 0.0138], ["N", 0.1663, 0.1671, 0.0146], ["N", 0.3327, 0.5016, 0.0129], ["N", 0.5034, 0.8319, 0.013], ["N", 0.4979, 0.3336, 0.0146], ["N", 0.6732, 0.6684, 0.0134], ["N", 0.834, 0.0015, 0.0128], ["N", 0.665, 0.1639, 0.0141], ["N", 0.8337, 0.4992, 0.0133], ["N", 0.0024, 0.8331, 0.0144], ["N", 0.9998, 0.3341, 0.0157], ["Ga", 0.1689, 0.6681, 0.0563], ["Ga", 0.3338, 0.0014, 0.0559], ["Ga", 0.1669, 0.1666, 0.0563], ["Ga", 0.3327, 0.5008, 0.0557], ["Ga", 0.5004, 0.8327, 0.0555], ["Ga", 0.4988, 0.3327, 0.0565], ["Ga", 0.6684, 0.6675, 0.0558], ["Ga", 0.833, 0.9998, 0.0557], ["Ga", 0.6661, 0.1657, 0.0562], ["Ga", 0.8333, 0.5006, 0.0561], ["Ga", 0.0004, 0.833, 0.0562], ["Ga", 0.9999, 0.3331, 0.057], ["N", 0.0, 0.5, 0.07], ["N", 0.1667, 0.8333, 0.07], ["N", 0.0, 0.0, 0.07], ["N", 0.1667, 0.3333, 0.07], ["N", 0.3333, 0.6667, 0.07], ["N", 0.3333, 0.1667, 0.07], ["N", 0.5, 0.5, 0.07], ["N", 0.6667, 0.8333, 0.07], ["N", 0.5, 0.0, 0.07], ["N", 0.6667, 0.3333, 0.07], ["N", 0.8333, 0.6667, 0.07], ["N", 0.8333, 0.1667, 0.07], ["Ga", 0.0, 0.5, 0.1124], ["Ga", 0.1667, 0.8333, 0.1124], ["Ga", 0.0, 0.0, 0.1124], ["Ga", 0.1667, 0.3333, 0.1124], ["Ga", 0.3333, 0.6667, 0.1124], ["Ga", 0.3333, 0.1667, 0.1124], ["Ga", 0.5, 0.5, 0.1124], ["Ga", 0.6667, 0.8333, 0.1124], ["Ga", 0.5, 0.0, 0.1124], ["Ga", 0.6667, 0.3333, 0.1124], ["Ga", 0.8333, 0.6667, 0.1124], ["Ga", 0.8333, 0.1667, 0.1124], ["N", 0.1667, 0.6667, 0.1262], ["N", 0.3333, 1.0, 0.1262], ["N", 0.1667, 0.1667, 0.1262], ["N", 0.3333, 0.5, 0.1262], ["N", 0.5, 0.8333, 0.1262], ["N", 0.5, 0.3333, 0.1262], ["N", 0.6667, 0.6667, 0.1262], ["N", 0.8333, 1.0, 0.1262], ["N", 0.6667, 0.1667, 0.1262], ["N", 0.8333, 0.5, 0.1262], ["N", 0.0, 0.8333, 0.1262], ["N", 1.0, 0.3333, 0.1262], ["Ga", 0.1667, 0.6667, 0.1685], ["Ga", 0.3333, 1.0, 0.1685], ["Ga", 0.1667, 0.1667, 0.1685], ["Ga", 0.3333, 0.5, 0.1685], ["Ga", 0.5, 0.8333, 0.1685], ["Ga", 0.5, 0.3333, 0.1685], ["Ga", 0.6667, 0.6667, 0.1685], ["Ga", 0.8333, 1.0, 0.1685], ["Ga", 0.6667, 0.1667, 0.1685], ["Ga", 0.8333, 0.5, 0.1685], ["Ga", 0.0, 0.8333, 0.1685], ["Ga", 1.0, 0.3333, 0.1685], ["N", 0.0, 0.5, 0.1824], ["N", 0.1667, 0.8333, 0.1824], ["N", 0.0, 0.0, 0.1824], ["N", 0.1667, 0.3333, 0.1824], ["N", 0.3333, 0.6667, 0.1824], ["N", 0.3333, 0.1667, 0.1824], ["N", 0.5, 0.5, 0.1824], ["N", 0.6667, 0.8333, 0.1824], ["N", 0.5, 0.0, 0.1824], ["N", 0.6667, 0.3333, 0.1824], ["N", 0.8333, 0.6667, 0.1824], ["N", 0.8333, 0.1667, 0.1824], ["Ga", 0.0, 0.5, 0.2247], ["Ga", 0.1667, 0.8333, 0.2247], ["Ga", 0.0, 0.0, 0.2247], ["Ga", 0.1667, 0.3333, 0.2247], ["Ga", 0.3333, 0.6667, 0.2247], ["Ga", 0.3333, 0.1667, 0.2247], ["Ga", 0.5, 0.5, 0.2247], ["Ga", 0.6667, 0.8333, 0.2247], ["Ga", 0.5, 0.0, 0.2247], ["Ga", 0.6667, 0.3333, 0.2247], ["Ga", 0.8333, 0.6667, 0.2247], ["Ga", 0.8333, 0.1667, 0.2247], ["N", 0.1667, 0.6667, 0.2385], ["N", 0.3333, 1.0, 0.2385], ["N", 0.1667, 0.1667, 0.2385], ["N", 0.3333, 0.5, 0.2385], ["N", 0.5, 0.8333, 0.2385], ["N", 0.5, 0.3333, 0.2385], ["N", 0.6667, 0.6667, 0.2385], ["N", 0.8333, 1.0, 0.2385], ["N", 0.6667, 0.1667, 0.2385], ["N", 0.8333, 0.5, 0.2385], ["N", 0.0, 0.8333, 0.2385], ["N", 1.0, 0.3333, 0.2385], ["H", 0.3333, 1.0, 0.2606], ["H", 0.1667, 0.1667, 0.2606], ["H", 0.3333, 0.5, 0.2606], ["H", 0.5, 0.8333, 0.2606], ["H", 0.6667, 0.6667, 0.2606], ["H", 0.6667, 0.1667, 0.2606], ["H", 0.8333, 0.5, 0.2606], ["H", 0.0, 0.8333, 0.2606], ["H", 1.0, 0.3333, 0.2606], ["Ga", 0.9804, 0.3274, 0.6699], ["O", 0.6839, 0.805, 0.9581], ["Ga", 0.8647, 0.4171, 0.8316], ["O", 0.6965, 0.849, 0.8556], ["Ga", 0.7226, 0.2746, 0.7803], ["O", 0.2683, 0.8395, 0.8048], ["O", 0.5631, 0.1968, 0.6972], ["Ga", 0.3664, 0.3115, 0.7698], ["O", 0.4993, 0.9912, 0.9598], ["O", 0.1707, 0.3435, 0.8505], ["O", 0.4676, 0.0179, 0.6446], ["O", 0.0646, 0.0748, 0.7425], ["Hf", 0.3119, 0.8225, 0.931], ["Ga", 0.5162, 0.0053, 0.8864], ["Hf", 0.3381, 0.4921, 0.6735], ["Ga", 0.0165, 0.2825, 0.8723], ["Ga", 0.2311, 0.477, 0.7578], ["O", 0.6234, 0.7632, 0.751], ["Ga", 0.0545, 0.1014, 0.784], ["O", 0.6953, 0.3939, 0.853], ["O", 0.9795, 0.5934, 0.7034], ["O", 0.039, 0.5172, 0.9639], ["Hf", 0.9027, 0.9222, 0.8759], ["O", 0.0059, 0.9945, 0.6467], ["O", 0.3709, 0.6902, 0.9572], ["O", 0.652, 0.1537, 0.9093], ["O", 0.8166, 0.2462, 0.8122], ["Hf", 0.7348, 0.3447, 0.8916], ["O", 0.9549, 0.0303, 0.9124], ["O", 0.3963, 0.4713, 0.747], ["O", 0.8818, 0.6879, 0.9585], ["O", 0.272, 0.5561, 0.7944], ["Ga", 0.8329, 0.5734, 0.7768], ["O", 0.3175, 0.2046, 0.9593], ["Ga", 0.2179, 0.6594, 0.8182], ["O", 0.66, 0.5412, 0.6973], ["O", 0.1941, 0.3346, 0.6438], ["O", 0.233, 0.0432, 0.6959], ["Ga", 0.6487, 0.1545, 0.9486], ["O", 0.8657, 0.3022, 0.7026], ["Ga", 0.1252, 0.644, 0.6742], ["O", 0.0075, 0.9921, 0.9612], ["O", 0.3503, 0.6531, 0.8438], ["Ga", 0.4467, 0.9746, 0.7896], ["O", 0.7442, 0.6067, 0.7465], ["O", 0.2711, 0.2255, 0.9017], ["O", 0.3382, 0.3187, 0.6899], ["O", 0.6199, 0.2974, 0.9627], ["O", 0.1454, 0.8501, 0.7473], ["O", 0.4758, 0.5855, 0.9068], ["Ga", 0.6292, 0.162, 0.6622], ["Ga", 0.8609, 0.8392, 0.6636], ["O", 0.6541, 0.3397, 0.6455], ["Ga", 0.1743, 0.1698, 0.6658], ["O", 0.9108, 0.1012, 0.8582], ["O", 0.4897, 0.6563, 0.6974], ["O", 0.8626, 0.0294, 0.7911], ["Ga", 0.9912, 0.459, 0.7291], ["Ga", 0.4353, 0.3721, 0.8825], ["O", 0.4489, 0.3794, 0.8057], ["O", 0.6946, 0.836, 0.65], ["O", 0.1797, 0.6033, 0.7422], ["O", 0.1146, 0.3048, 0.9627], ["Ga", 0.0901, 0.9441, 0.723], ["Ga", 0.5119, 0.6562, 0.9426], ["Hf", 0.508, 0.7031, 0.871], ["O", 0.8048, 0.0433, 0.7269], ["O", 0.6117, 0.9964, 0.6862], ["Ga", 0.5727, 0.6068, 0.7308], ["O", 0.0556, 0.3025, 0.9116], ["Ga", 0.6997, 0.1373, 0.7153], ["O", 0.0114, 0.4927, 0.6472], ["Ga", 0.5441, 0.3017, 0.8249], ["Ga", 0.1183, 0.8591, 0.7893], ["O", 0.8116, 0.2005, 0.6467], ["Ga", 0.492, 0.3395, 0.945], ["Ga", 0.6499, 0.4949, 0.6598], ["O", 0.0341, 0.5639, 0.8244], ["O", 0.8266, 0.2042, 0.9611], ["Hf", 0.6893, 0.948, 0.763], ["O", 0.9246, 0.8238, 0.7005], ["O", 0.8646, 0.4385, 0.7577], ["O", 0.35, 0.9896, 0.8999], ["O", 0.4133, 0.2225, 0.8573], ["O", 0.5907, 0.9395, 0.8016], ["O", 0.5288, 0.162, 0.7995], ["O", 0.1575, 0.0324, 0.7986], ["Ga", 0.9876, 0.622, 0.9388], ["O", 0.06, 0.3392, 0.7424], ["O", 0.2758, 0.8085, 0.6935], ["Ga", 0.2738, 0.7927, 0.7342], ["O", 0.2907, 0.1192, 0.645], ["O", 0.134, 0.6934, 0.914], ["O", 0.7257, 0.4244, 0.8014], ["O", 0.384, 0.6816, 0.6484], ["O", 0.1568, 0.8003, 0.6466], ["O", 0.4969, 0.4983, 0.6448], ["Ga", 0.4097, 0.2151, 0.7084], ["Ga", 0.9896, 0.1713, 0.7234], ["O", 0.438, 0.8953, 0.7535], ["O", 0.1993, 0.8359, 0.9622], ["Hf", 0.7473, 0.0522, 0.8304], ["O", 0.8713, 0.4421, 0.9227], ["O", 0.8146, 0.7639, 0.9043], ["O", 0.6713, 0.1346, 0.7544], ["O", 0.0354, 0.1938, 0.685], ["O", 0.4706, 0.8296, 0.8997], ["O", 0.9393, 0.7336, 0.7946], ["O", 0.1989, 0.2943, 0.7859], ["Ga", 0.9843, 0.3567, 0.9419], ["O", 0.5089, 0.5017, 0.9617], ["Ga", 0.8406, 0.6312, 0.7125], ["Ga", 0.8597, 0.8403, 0.9401], ["Ga", 0.2936, 0.9579, 0.6663], ["O", 0.6089, 0.0714, 0.8539], ["O", 0.0913, 0.9588, 0.8675], ["Hf", 0.316, 0.4453, 0.8237], ["Hf", 0.1241, 0.1735, 0.9334], ["Ga", 0.2682, 0.0757, 0.8777], ["O", 0.8938, 0.3485, 0.8682], ["Ga", 0.5422, 0.8149, 0.6739], ["O", 0.8143, 0.6627, 0.6465], ["O", 0.1615, 0.4928, 0.6865], ["O", 0.472, 0.5083, 0.8557], ["O", 0.4082, 0.21, 0.7469], ["O", 0.5651, 0.3705, 0.9083]]}, "definitions": "The barrier for holes is the channel's valence edge less the insulator's, and that for electrons is the insulator's conduction edge less the channel's. By our own rule, the glass's valence edge passes over one filled level for every 20 anions, which in oxides usually puts it 0.2 to 0.7 eV under the highest, and with nitrogen can put it further. Its conduction edge passes over up to as many empty levels that are spread over fewer than ten atoms.", "run_times": ["r²SCAN and HSE06 on the channel's crystal (4 atoms): 11 s on 16 vCPUs (Intel Xeon).", "melt, quench and vibrations of the glass with PET-MAD, 6 runs (117 atoms): 2,492 to 3,789 s each on 4 vCPUs (AMD EPYC).", "r²SCAN relaxation of the glass in the DFT code, 6 runs (117 atoms): 137 to 521 s each on 16 vCPUs (AMD EPYC, Intel Xeon).", "levels of the glass in the DFT code, once with HSE06 and twice with dielectric-dependent PBE0, 6 runs (117 atoms): 489 to 868 s each on 16 vCPUs (AMD EPYC).", "melt and quench of the insulator on the channel with PET-MAD, 10 runs (294 atoms): 1,114 to 2,622 s each on 16 vCPUs (AMD EPYC).", "r²SCAN relaxation of the stack in the DFT code, 10 runs (384 atoms): 369 to 1,720 s each on 16 vCPUs (AMD EPYC, Intel Xeon)."]}